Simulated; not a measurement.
{"formula": "BaB2S4", "space_group": "P2_1/c", "property": "lattice thermal conductivity", "of": {"temperature_K": 600}, "method": {"name": "the phonons' Boltzmann equation with three-phonon, four-phonon and isotope scattering, and wave-like tunnelling between branches, on forces from r²SCAN", "program": "The DFT code, phono3py 4.13 and FourPhonon 1.3, with our own scripts for the force constants", "known_error": "In our test of r²SCAN near 300 K on 44 crystals that are bonded in three dimensions, it lay typically 13% above single crystals' measured values and 50% above polycrystals', and one in ten was off by a factor of 2."}, "notes": ["The crystal is taken as perfectly ordered, and any mixing of its elements on one kind of site, as in a solid solution, would usually lower the conductivity, and greatly if their masses differ widely.", "The conductivity is a mean over directions, for the perfect lattice as it is at 0 K, whether or not that survives to this temperature.", "The force constants were fitted to the forces in 70 randomly displaced supercells, with Born charges found by perturbation theory with r²SCAN.", "The strongest bonds set the cubic forces' share, which says little of a loosely held atom.", "The carriers' medians are weighted by the heat that each mode carries, and that of the free path needn't be the product of the other two. These medians follow whichever modes still carry the heat, so more scattering can raise them.", "The carriers' speed along a direction is only its part that way, and the figures that name no direction are of the mean.", "Branches are counted from the lowest at each wavevector.", "The phonons' mesh has 189 wavevectors, and a listed mode's share of the heat is that of all its equivalent wavevectors together. The modes nearest Γ also stand for the longer waves that the mesh misses, so their shares, and those of the lowest frequencies, depend on the mesh.", "Tunnelling between branches is in the conductivity, and is left out of the shares of the heat and of the medians.", "An element's sites are numbered in the order in which the structure lists them.", "Wavevectors q are in the reciprocal axes of the conventional cell.", "The remaining notes are on the crystal's structure and ground state.", "The gap in r²SCAN is typically 20 to 30% too narrow, by our tests."], "caution": "The crystal's structure or ground state is in some doubt; see the notes after the results.", "structure": {"cell": {"a": 6.811, "b": 14.491, "c": 6.16, "beta": 110.57}, "sites": [["Ba", "4e", 0.1889, 0.1027, 0.316], ["B", "4e", 0.2748, 0.7296, 0.8087], ["B", "4e", 0.4625, 0.5848, 0.5594], ["S", "4e", 0.0987, 0.7354, 0.9959], ["S", "4e", 0.2813, 0.0093, 0.8503], ["S", "4e", 0.3611, 0.603, 0.8096], ["S", "4e", 0.4782, 0.1951, 0.0686]], "relaxed_in": "r²SCAN", "starting_structure": "a guess, made by putting other elements into another crystal's structure, and relaxing or resizing it with learned potentials"}, "values": {"conductivity_W_per_m_K": 1.3, "conductivity_by_axis_W_per_m_K": {"a": 0.93, "b": 1.4, "c": 1.7}, "principal_conductivities_W_per_m_K": [0.69, 1.4, 1.8], "isotopically_pure_conductivity_W_per_m_K": 1.3, "conductivity_in_100_nm_grains_W_per_m_K": 1.1, "conductivity_by_axis_within_one_100_nm_grain_W_per_m_K": {"a": 0.75, "b": 1.3, "c": 1.4}, "frequency_below_which_heat_is_carried_in_100_nm_grains_cm-1": {"50%": 51, "90%": 314}, "percent_of_heat_by_the_lowest_three_branches_in_100_nm_grains": 46, "lattice_thermal_diffusivity_mm2_per_s": 0.68, "isochoric_heat_capacity_MJ_per_m3_K": 1.89, "heat_carriers": {"median_free_path_nm": 12, "median_speed_km_per_s": 2.2, "median_lifetime_ps": 5.7, "percent_of_heat_capacity_that_carries_half_the_heat": 0.68}, "heat_carriers_along_the_best_direction": {"median_speed_km_per_s": 1.8, "median_lifetime_ps": 5.8, "percent_of_heat_capacity_that_carries_half_the_heat": 0.5}, "heat_carriers_along_the_worst_direction": {"median_speed_km_per_s": 1.6, "median_lifetime_ps": 7.7, "percent_of_heat_capacity_that_carries_half_the_heat": 0.2}, "frequency_below_which_heat_is_carried_cm-1": {"50%": 42, "90%": 303}, "percent_of_heat_by_frequency_cm-1": {"0 to 50": 57, "50 to 100": 16, "100 to 150": 4, "150 to 200": 5, "200 to 250": 4, "250 to 300": 4, "300 to 350": 7, "over 350": 4}, "percent_of_heat_by_branch": {"1": 17, "2": 21, "3": 16, "4": 4, "5": 5, "6": 2, "7 to 84": 34}, "modes_that_carry_the_most_heat": [{"branch": 3, "at": "q = (0, 0, 1/9)", "equivalent_wavevectors": 2, "frequency_cm-1": 33, "speed_km_per_s": 4.9, "lifetime_ps": 16, "percent_of_heat": 4.9}, {"branch": 2, "at": "q = (0, 0, 1/9)", "equivalent_wavevectors": 2, "frequency_cm-1": 20, "speed_km_per_s": 3.2, "lifetime_ps": 31, "percent_of_heat": 4.0}, {"branch": 3, "at": "q = (1/7, 0, 0)", "equivalent_wavevectors": 2, "frequency_cm-1": 32, "speed_km_per_s": 4.2, "lifetime_ps": 12, "percent_of_heat": 3.0}, {"branch": 3, "at": "q = (1/7, 0, −1/9)", "equivalent_wavevectors": 2, "frequency_cm-1": 40, "speed_km_per_s": 4.7, "lifetime_ps": 9.6, "percent_of_heat": 3.0}, {"branch": 2, "at": "q = (0, 1/3, 0)", "equivalent_wavevectors": 2, "frequency_cm-1": 26, "speed_km_per_s": 3.2, "lifetime_ps": 16, "percent_of_heat": 2.9}, {"branch": 1, "at": "q = (0, 0, 1/9)", "equivalent_wavevectors": 2, "frequency_cm-1": 14, "speed_km_per_s": 2.4, "lifetime_ps": 37, "percent_of_heat": 2.5}, {"branch": 2, "at": "q = (1/7, 1/3, 0)", "equivalent_wavevectors": 4, "frequency_cm-1": 31, "speed_km_per_s": 2.8, "lifetime_ps": 12, "percent_of_heat": 2.4}, {"branch": 2, "at": "q = (1/7, 0, −1/9)", "equivalent_wavevectors": 2, "frequency_cm-1": 28, "speed_km_per_s": 3.3, "lifetime_ps": 14, "percent_of_heat": 2.2}], "heat_capacity_weighted_anharmonic_linewidth_percent_of_frequency": 3.4, "cubic_forces_at_classical_thermal_displacements_percent_of_harmonic": 21, "four_phonon_percent_of_heat_carrying_phonons_scattering": 10, "tunnelling_percent_of_conductivity": 25}, "ground_state": {"method": "r²SCAN", "program": "dft", "energy_above_hull_meV_per_atom": 12, "magnetic_order": "none"}, "notes_on_the_results": {"notes": ["The direction of the lowest principal value lies 8° from the normal to b and c.", "The conductivity would be 9% higher without four-phonon scattering, and unchanged in the relaxation-time approximation.", "Our own correction for the longest sound waves, which phono3py's mesh samples poorly, gives 12% of the conductivity.", "The grains' walls are taken to scatter every phonon. The conductivity in grains includes 0.33 W/(m K) of tunnelling, which was calculated again with the walls' scattering added to the modes' widths. The values by axis within one grain include tunnelling.", "Tunnelling isn't calculated again for the mean values without four-phonon scattering and with one isotope of each element, but is held at 0.33 W/(m K).", "By the fitted force constants, the lowest optical mode at Γ is 47 cm⁻¹, with 56% of its kinetic energy on Ba and 39% on S (12% on S1 and 12% on S3); and the lowest mode of the waves that double the cell, at q = (0, 1/2, 0), is 27 cm⁻¹, with 51% of its kinetic energy on Ba and 42% on S (11% on S3 and 11% on S4). Under 40 cm⁻¹ the fit can be off by tens of cm⁻¹, and can hide a weak instability. A mode can be low because its atoms are heavy, so these shares needn't show which atom is held most loosely.", "A separate calculation of its harmonic spectrum, by frozen waves, found no imaginary mode at its own wavevectors.", "The remaining notes are on the crystal's structure and ground state.", "The crystal lies 12 meV per atom above another structure of this formula, a measured one (COD 1510637) in space group Cc."]}, "run_times": {"this_property": ["Drawing of randomly displaced supercells: 2 s on 4 vCPUs (AMD EPYC).", "r²SCAN single point, 74 runs: from 8 s (84 atoms, 4 k-points) to 37 s (140 atoms, 6 k-points) on 16 vCPUs (AMD EPYC), summing to 21 min.", "r²SCAN DFPT permittivity and Born charges with their ground state (28 atoms, 24 k-points, further k-points of its own for the field's response): 42 s on 16 vCPUs (AMD EPYC).", "phono3py and FourPhonon, phonon Boltzmann transport with three-phonon scattering and randomly sampled four-phonon processes, after a fit of force constants to given forces (28 atoms, 189 three-phonon q-points): 9.5 min on 16 vCPUs (AMD EPYC).", "Together these used 8.4 vCPU-hours."]}}